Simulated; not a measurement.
{"formula": "Si2SeS3", "space_group": "Cm", "property": "surface energy and band edges", "of": {"face": "(1 0 0)", "terminations": ["Se, with S at 0.14 Å beneath it as cut", "2 S, with 2 Si at 1.13 Å beneath it as cut"]}, "method": {"name": "r²SCAN+rVV10 on a slab", "program": "dft"}, "notes": ["The cut breaks no bond between nearest neighbours.", "The slab's two sides differ, so its energy and stress are their means, and any pair of numbers is in the order of the terminations.", "The slab is bare and stoichiometric. A learned potential (PET-OMat) chose its cut.", "The remaining notes are on the crystal's structure and ground state.", "The gap in r²SCAN+rVV10 is typically 20 to 30% too narrow, by our tests."], "caution": "Some of these results are doubtful; see the notes after them.", "structure": {"cell": {"a": 11.173, "b": 5.597, "c": 5.618, "beta": 119.97}, "sites": [["Si", "4b", 0, 0.2472, 0], ["Se", "2a", 0.3722, 0, 0.6461], ["S", "2a", 0.1181, 0, 0.9115], ["S", "2a", 0.6164, 0, 0.3186], ["S", "2a", 0.8865, 0, 0.1012]], "relaxed_in": "r²SCAN+rVV10", "starting_structure": "a calculated one from the Open Quantum Materials Database", "slab": {"atoms": 30, "thickness_A": 24.2, "surface_cell": {"a": 5.6, "b": 5.62, "gamma": 90.0}}}, "values": {"mean_surface_energy_J_per_m2": null, "ionisation_energy_eV": null, "electron_affinity_eV": null}, "ground_state": {"method": "r²SCAN+rVV10", "program": "dft", "energy_above_hull_meV_per_atom": 13, "magnetic_order": "none"}, "notes_on_the_results": {"notes": ["As cut, the slab has an electric field inside, from a polar cut or from charge that passes between its sides, and it wasn't relaxed. Another termination of this face needn't have one. Such a field tilts a slab's levels, and makes its energy depend on its thickness. So its figures are unreliable, and none is given as a value."], "on_the_method": {"known_error": "None applies, since it gives no value."}}, "run_times": {"this_property": ["The learned potential PET-OMat, first guess at the structure, which DFT may not use (6 atoms): 10 s on 4 vCPUs (AMD EPYC).", "The learned potential PET-OMat, screening and relaxations of candidate slabs, 5 runs (at most 128 atoms): from 25 s (1 face) to 4.2 min (13 faces) on 16 vCPUs, summing to 7.4 min.", "r²SCAN+rVV10 single point, 9 runs (cell with vacuum): from 13 s (30 atoms, 16 k-points) to 24 s (42 atoms, 8 k-points) on 16 vCPUs (AMD EPYC), summing to 2.5 min.", "r²SCAN+rVV10 single point, 7 runs: from 9 s (6 atoms, 80 k-points) to 21 s (18 atoms, 16 k-points, cell with vacuum) on 4 vCPUs (AMD EPYC), summing to 81 s.", "r²SCAN+rVV10 relaxation in a fixed cell, 4 runs (9 k-points, cell with vacuum): from 16 s (18 atoms, 5 steps) to 28 s (42 atoms, 5 steps) on 16 vCPUs (AMD EPYC), summing to 89 s.", "r²SCAN+rVV10 single point with band energies, 2 runs (cell with vacuum): 37 s (30 atoms, 16 k-points, bands at 26 k-points) and 50 s (42 atoms, 8 k-points, bands at 18 k-points) on 16 vCPUs (AMD EPYC).", "r²SCAN+rVV10 single point with band energies, 2 runs (6 atoms, bands at 1 k-point): 7 s (4×4×4 k-mesh) and 7 s (48 k-points) on 4 vCPUs (AMD EPYC).", "HSE06 single point with band energies (6 atoms, 4×4×4 k-mesh, bands at 2 k-points): 14 s on 16 vCPUs (AMD EPYC).", "HSE06 single point, 2 runs (9 k-points, cell with vacuum): 20 s (18 atoms) and 55 s (30 atoms) on 16 vCPUs (AMD EPYC).", "Together these used 3.9 vCPU-hours.", "These runs were for 5 cuts of its faces together."]}}